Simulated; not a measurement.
{"material": "amorphous Sn₀.₆Ta₀.₄O₂.₂ on GaN", "family": "amorphous insulators on GaN and silicon carbide", "design": {"channel": "GaN", "host": "Sn", "guest": "Ta", "share": 0.4, "nitrogen": 0}, "what": "one periodic stack of amorphous Sn₀.₆Ta₀.₄O₂.₂ and GaN(0001), with two interfaces", "formula": "Ga120Sn21Ta14H18N120O86", "method": "Quenched from the melt with the learned potential PET-MAD, and partly relaxed in r²SCAN with the channel's inner planes held. The barriers use this stack's line-up, HSE06 edges for the channel, and dielectric-dependent PBE0 edges for the vibrating glass. The channel is two mirrored halves, whose backs are capped with hydrogen and face each other across a gap.", "check_against_measurements": {"summary": "Barriers for holes were compared with 18 photoemission values from three groups, mostly of simple oxides on GaN. A change of insulator within one group's values was 0.63 eV off, against 1.03 eV for predicting no change, but among the metal oxides alone it was hardly better than predicting no change. Barriers for electrons failed the same check (1.6 eV off, no better than no change), and oxynitrides, the interface's own dipole and the other properties are unchecked.", "properties": {"barrier for holes": {"bar": "missed, with an error in a change of 0.63 eV, where 0.5 was allowed and predicting no change gives 1.03", "least_change_taken_as_resolved": "0.65 eV"}}, "failed": {"barrier for electrons": "an error in a change of 1.63 eV, against a bar of 0.50 and 1.60 for predicting no change"}}, "known_limit": "Against 12 measured cases on GaN and SiC, ten of this method's conduction edges were within about 0.8 eV, as often high as low. MgO's was about 3 eV too low, and that of an oxide of Al and Ti 1.5 eV too high. So a change in the barrier for electrons between insulators was no better than predicting none.", "caveats": ["By our own rule, a cell is partly crystallised if its cations' strongest Bragg peak is over half a perfect crystal's. Glassy ones have 0.15 to 0.4 of it, and some lie between.", "The hybrid's gaps of these glasses can miss those of real films by about 2 eV either way. Silica's is 9.9 eV against a measured 8.9 (Afanas'ev and Stesmans, 2000), and MgO's barriers on GaN are 2.3 eV for holes and 0.1 for electrons, against a measured 1.2 and 2.8 (Supardan and colleagues, 2019)."], "quench_ps": 14.1, "partly_crystallised": false, "strongest_bragg_peak_of_the_cations": 0.351, "barriers_ev": {"electrons": 0.075, "holes": 1.204}, "r2scan_gap_at_one_k_point_ev": 2.376, "largest_force_left_ev_angstrom": 0.048, "structure_from_learned_potential": {"lattice_angstrom": [[9.567, 5.524, 0.0], [-9.567, 5.524, 0.0], [0.0, 0.0, 47.238]], "sites_fractional": [["Ga", 0.9975, 0.4974, 0.5914], ["Ga", 0.1649, 0.8327, 0.5932], ["Ga", 0.9991, 0.9993, 0.5961], ["Ga", 0.168, 0.3278, 0.5936], ["Ga", 0.3279, 0.663, 0.5943], ["Ga", 0.3314, 0.1621, 0.5935], ["Ga", 0.5009, 0.4984, 0.5939], ["Ga", 0.6633, 0.8288, 0.594], ["Ga", 0.4973, 0.9954, 0.5947], ["Ga", 0.6623, 0.3302, 0.5928], ["Ga", 0.8327, 0.6634, 0.5928], ["Ga", 0.8325, 0.1642, 0.5942], ["N", 0.1655, 0.6665, 0.5797], ["N", 0.3335, 0.9971, 0.5798], ["N", 0.1649, 0.1598, 0.5797], ["N", 0.3327, 0.4986, 0.5811], ["N", 0.4966, 0.8285, 0.5806], ["N", 0.4959, 0.3303, 0.5797], ["N", 0.6667, 0.6649, 0.58], ["N", 0.8308, 0.9959, 0.581], ["N", 0.6649, 0.1626, 0.581], ["N", 0.8294, 0.4962, 0.5791], ["N", 0.9973, 0.8327, 0.5805], ["N", 0.0006, 0.3305, 0.5802], ["Ga", 0.1672, 0.6674, 0.5388], ["Ga", 0.3337, 0.9998, 0.539], ["Ga", 0.1663, 0.165, 0.539], ["Ga", 0.3334, 0.5, 0.5394], ["Ga", 0.4996, 0.8328, 0.5394], ["Ga", 0.4992, 0.3329, 0.5389], ["Ga", 0.6667, 0.6666, 0.539], ["Ga", 0.8334, 0.9992, 0.5396], ["Ga", 0.6664, 0.1657, 0.5394], ["Ga", 0.8326, 0.4998, 0.5384], ["Ga", 0.9998, 0.834, 0.5393], ["Ga", 0.0002, 0.3325, 0.539], ["N", 0.0, 0.5, 0.5254], ["N", 0.1667, 0.8333, 0.5254], ["N", 0.0, 0.0, 0.5254], ["N", 0.1667, 0.3333, 0.5254], ["N", 0.3333, 0.6667, 0.5254], ["N", 0.3333, 0.1667, 0.5254], ["N", 0.5, 0.5, 0.5254], ["N", 0.6667, 0.8333, 0.5254], ["N", 0.5, 0.0, 0.5254], ["N", 0.6667, 0.3333, 0.5254], ["N", 0.8333, 0.6667, 0.5254], ["N", 0.8333, 0.1667, 0.5254], ["Ga", 0.0, 0.5, 0.484], ["Ga", 0.1667, 0.8333, 0.484], ["Ga", 0.0, 0.0, 0.484], ["Ga", 0.1667, 0.3333, 0.484], ["Ga", 0.3333, 0.6667, 0.484], ["Ga", 0.3333, 0.1667, 0.484], ["Ga", 0.5, 0.5, 0.484], ["Ga", 0.6667, 0.8333, 0.484], ["Ga", 0.5, 0.0, 0.484], ["Ga", 0.6667, 0.3333, 0.484], ["Ga", 0.8333, 0.6667, 0.484], ["Ga", 0.8333, 0.1667, 0.484], ["N", 0.1667, 0.6667, 0.4704], ["N", 0.3333, 1.0, 0.4704], ["N", 0.1667, 0.1667, 0.4704], ["N", 0.3333, 0.5, 0.4704], ["N", 0.5, 0.8333, 0.4704], ["N", 0.5, 0.3333, 0.4704], ["N", 0.6667, 0.6667, 0.4704], ["N", 0.8333, 1.0, 0.4704], ["N", 0.6667, 0.1667, 0.4704], ["N", 0.8333, 0.5, 0.4704], ["N", 0.0, 0.8333, 0.4704], ["N", 1.0, 0.3333, 0.4704], ["Ga", 0.1667, 0.6667, 0.429], ["Ga", 0.3333, 1.0, 0.429], ["Ga", 0.1667, 0.1667, 0.429], ["Ga", 0.3333, 0.5, 0.429], ["Ga", 0.5, 0.8333, 0.429], ["Ga", 0.5, 0.3333, 0.429], ["Ga", 0.6667, 0.6667, 0.429], ["Ga", 0.8333, 1.0, 0.429], ["Ga", 0.6667, 0.1667, 0.429], ["Ga", 0.8333, 0.5, 0.429], ["Ga", 0.0, 0.8333, 0.429], ["Ga", 1.0, 0.3333, 0.429], ["N", 0.0, 0.5, 0.4155], ["N", 0.1667, 0.8333, 0.4155], ["N", 0.0, 0.0, 0.4155], ["N", 0.1667, 0.3333, 0.4155], ["N", 0.3333, 0.6667, 0.4155], ["N", 0.3333, 0.1667, 0.4155], ["N", 0.5, 0.5, 0.4155], ["N", 0.6667, 0.8333, 0.4155], ["N", 0.5, 0.0, 0.4155], ["N", 0.6667, 0.3333, 0.4155], ["N", 0.8333, 0.6667, 0.4155], ["N", 0.8333, 0.1667, 0.4155], ["Ga", 0.0, 0.5, 0.374], ["Ga", 0.1667, 0.8333, 0.374], ["Ga", 0.0, 0.0, 0.374], ["Ga", 0.1667, 0.3333, 0.374], ["Ga", 0.3333, 0.6667, 0.374], ["Ga", 0.3333, 0.1667, 0.374], ["Ga", 0.5, 0.5, 0.374], ["Ga", 0.6667, 0.8333, 0.374], ["Ga", 0.5, 0.0, 0.374], ["Ga", 0.6667, 0.3333, 0.374], ["Ga", 0.8333, 0.6667, 0.374], ["Ga", 0.8333, 0.1667, 0.374], ["N", 0.1667, 0.6667, 0.3605], ["N", 0.3333, 1.0, 0.3605], ["N", 0.1667, 0.1667, 0.3605], ["N", 0.3333, 0.5, 0.3605], ["N", 0.5, 0.8333, 0.3605], ["N", 0.5, 0.3333, 0.3605], ["N", 0.6667, 0.6667, 0.3605], ["N", 0.8333, 1.0, 0.3605], ["N", 0.6667, 0.1667, 0.3605], ["N", 0.8333, 0.5, 0.3605], ["N", 0.0, 0.8333, 0.3605], ["N", 1.0, 0.3333, 0.3605], ["H", 0.3333, 1.0, 0.3389], ["H", 0.1667, 0.1667, 0.3389], ["H", 0.3333, 0.5, 0.3389], ["H", 0.5, 0.8333, 0.3389], ["H", 0.6667, 0.6667, 0.3389], ["H", 0.6667, 0.1667, 0.3389], ["H", 0.8333, 0.5, 0.3389], ["H", 0.0, 0.8333, 0.3389], ["H", 1.0, 0.3333, 0.3389], ["Ga", 0.0002, 0.4983, 0.0011], ["Ga", 0.1634, 0.8328, 0.001], ["Ga", 0.0005, 0.9996, 0.0012], ["Ga", 0.1669, 0.3341, 0.9989], ["Ga", 0.3379, 0.671, 0.0023], ["Ga", 0.3312, 0.1621, 0.0028], ["Ga", 0.4971, 0.4967, 0.9994], ["Ga", 0.6708, 0.8337, 0.9985], ["Ga", 0.5009, 0.9994, 0.9984], ["Ga", 0.6636, 0.3299, 0.9989], ["Ga", 0.8328, 0.664, 0.0007], ["Ga", 0.835, 0.1658, 0.9992], ["N", 0.1669, 0.6675, 0.0142], ["N", 0.3333, 0.9955, 0.0143], ["N", 0.1658, 0.168, 0.0139], ["N", 0.3325, 0.5006, 0.0138], ["N", 0.5067, 0.8362, 0.0134], ["N", 0.4985, 0.3311, 0.0142], ["N", 0.6657, 0.665, 0.0126], ["N", 0.8343, 0.9997, 0.0138], ["N", 0.6676, 0.1647, 0.0125], ["N", 0.8314, 0.4957, 0.0136], ["N", 0.9981, 0.8325, 0.0144], ["N", 0.9994, 0.3317, 0.0135], ["Ga", 0.1666, 0.6669, 0.0552], ["Ga", 0.3339, 0.999, 0.0552], ["Ga", 0.1664, 0.1674, 0.0551], ["Ga", 0.3332, 0.4995, 0.0548], ["Ga", 0.5019, 0.8346, 0.0547], ["Ga", 0.5006, 0.3337, 0.055], ["Ga", 0.6663, 0.6667, 0.0543], ["Ga", 0.8331, 1.0, 0.0547], ["Ga", 0.6669, 0.1664, 0.0541], ["Ga", 0.8327, 0.4988, 0.0548], ["Ga", 0.9999, 0.8333, 0.0553], ["Ga", 0.9999, 0.3327, 0.0547], ["N", 0.0, 0.5, 0.0685], ["N", 0.1667, 0.8333, 0.0685], ["N", 0.0, 0.0, 0.0685], ["N", 0.1667, 0.3333, 0.0685], ["N", 0.3333, 0.6667, 0.0685], ["N", 0.3333, 0.1667, 0.0685], ["N", 0.5, 0.5, 0.0685], ["N", 0.6667, 0.8333, 0.0685], ["N", 0.5, 0.0, 0.0685], ["N", 0.6667, 0.3333, 0.0685], ["N", 0.8333, 0.6667, 0.0685], ["N", 0.8333, 0.1667, 0.0685], ["Ga", 0.0, 0.5, 0.11], ["Ga", 0.1667, 0.8333, 0.11], ["Ga", 0.0, 0.0, 0.11], ["Ga", 0.1667, 0.3333, 0.11], ["Ga", 0.3333, 0.6667, 0.11], ["Ga", 0.3333, 0.1667, 0.11], ["Ga", 0.5, 0.5, 0.11], ["Ga", 0.6667, 0.8333, 0.11], ["Ga", 0.5, 0.0, 0.11], ["Ga", 0.6667, 0.3333, 0.11], ["Ga", 0.8333, 0.6667, 0.11], ["Ga", 0.8333, 0.1667, 0.11], ["N", 0.1667, 0.6667, 0.1235], ["N", 0.3333, 1.0, 0.1235], ["N", 0.1667, 0.1667, 0.1235], ["N", 0.3333, 0.5, 0.1235], ["N", 0.5, 0.8333, 0.1235], ["N", 0.5, 0.3333, 0.1235], ["N", 0.6667, 0.6667, 0.1235], ["N", 0.8333, 1.0, 0.1235], ["N", 0.6667, 0.1667, 0.1235], ["N", 0.8333, 0.5, 0.1235], ["N", 0.0, 0.8333, 0.1235], ["N", 1.0, 0.3333, 0.1235], ["Ga", 0.1667, 0.6667, 0.1649], ["Ga", 0.3333, 1.0, 0.1649], ["Ga", 0.1667, 0.1667, 0.1649], ["Ga", 0.3333, 0.5, 0.1649], ["Ga", 0.5, 0.8333, 0.1649], ["Ga", 0.5, 0.3333, 0.1649], ["Ga", 0.6667, 0.6667, 0.1649], ["Ga", 0.8333, 1.0, 0.1649], ["Ga", 0.6667, 0.1667, 0.1649], ["Ga", 0.8333, 0.5, 0.1649], ["Ga", 0.0, 0.8333, 0.1649], ["Ga", 1.0, 0.3333, 0.1649], ["N", 0.0, 0.5, 0.1785], ["N", 0.1667, 0.8333, 0.1785], ["N", 0.0, 0.0, 0.1785], ["N", 0.1667, 0.3333, 0.1785], ["N", 0.3333, 0.6667, 0.1785], ["N", 0.3333, 0.1667, 0.1785], ["N", 0.5, 0.5, 0.1785], ["N", 0.6667, 0.8333, 0.1785], ["N", 0.5, 0.0, 0.1785], ["N", 0.6667, 0.3333, 0.1785], ["N", 0.8333, 0.6667, 0.1785], ["N", 0.8333, 0.1667, 0.1785], ["Ga", 0.0, 0.5, 0.2199], ["Ga", 0.1667, 0.8333, 0.2199], ["Ga", 0.0, 0.0, 0.2199], ["Ga", 0.1667, 0.3333, 0.2199], ["Ga", 0.3333, 0.6667, 0.2199], ["Ga", 0.3333, 0.1667, 0.2199], ["Ga", 0.5, 0.5, 0.2199], ["Ga", 0.6667, 0.8333, 0.2199], ["Ga", 0.5, 0.0, 0.2199], ["Ga", 0.6667, 0.3333, 0.2199], ["Ga", 0.8333, 0.6667, 0.2199], ["Ga", 0.8333, 0.1667, 0.2199], ["N", 0.1667, 0.6667, 0.2335], ["N", 0.3333, 1.0, 0.2335], ["N", 0.1667, 0.1667, 0.2335], ["N", 0.3333, 0.5, 0.2335], ["N", 0.5, 0.8333, 0.2335], ["N", 0.5, 0.3333, 0.2335], ["N", 0.6667, 0.6667, 0.2335], ["N", 0.8333, 1.0, 0.2335], ["N", 0.6667, 0.1667, 0.2335], ["N", 0.8333, 0.5, 0.2335], ["N", 0.0, 0.8333, 0.2335], ["N", 1.0, 0.3333, 0.2335], ["H", 0.3333, 1.0, 0.2551], ["H", 0.1667, 0.1667, 0.2551], ["H", 0.3333, 0.5, 0.2551], ["H", 0.5, 0.8333, 0.2551], ["H", 0.6667, 0.6667, 0.2551], ["H", 0.6667, 0.1667, 0.2551], ["H", 0.8333, 0.5, 0.2551], ["H", 0.0, 0.8333, 0.2551], ["H", 1.0, 0.3333, 0.2551], ["Sn", 0.2036, 0.5161, 0.9419], ["Ta", 0.3171, 0.7387, 0.7581], ["O", 0.6142, 0.1024, 0.829], ["O", 0.7935, 0.3259, 0.6792], ["Sn", 0.484, 0.3194, 0.9439], ["Ta", 0.1505, 0.5888, 0.6625], ["O", 0.3063, 0.2268, 0.9168], ["O", 0.5027, 0.6603, 0.6809], ["O", 0.4042, 0.4366, 0.8541], ["Ta", 0.0095, 0.2011, 0.6541], ["O", 0.1583, 0.7192, 0.782], ["Ta", 0.9702, 0.6283, 0.9371], ["O", 0.3616, 0.4275, 0.8004], ["O", 0.2416, 0.0374, 0.7953], ["O", 0.3614, 0.156, 0.632], ["O", 0.5142, 0.31, 0.7964], ["O", 0.4123, 0.2124, 0.7399], ["O", 0.3438, 0.6876, 0.9628], ["Ta", 0.5418, 0.4753, 0.8232], ["O", 0.1793, 0.7585, 0.8684], ["Sn", 0.6613, 0.66, 0.6598], ["O", 0.1526, 0.2708, 0.8824], ["O", 0.7129, 0.8563, 0.9598], ["O", 0.6536, 0.6542, 0.8357], ["O", 0.4036, 0.135, 0.8541], ["O", 0.7243, 0.4299, 0.7432], ["O", 0.328, 0.5173, 0.9099], ["O", 0.304, 0.6568, 0.634], ["O", 0.8614, 0.5791, 0.8659], ["Sn", 0.1614, 0.0348, 0.9352], ["O", 0.0778, 0.2737, 0.7768], ["O", 0.0441, 0.7459, 0.8263], ["O", 0.327, 0.8294, 0.6753], ["O", 0.5095, 0.8566, 0.7462], ["Sn", 0.4908, 0.817, 0.6585], ["O", 0.4629, 0.1502, 0.6801], ["O", 0.9055, 0.8701, 0.8039], ["O", 0.0034, 0.7716, 0.909], ["O", 0.1258, 0.1865, 0.832], ["Ta", 0.3286, 0.9933, 0.6601], ["O", 0.4778, 0.0196, 0.7812], ["O", 0.17, 0.2856, 0.6308], ["Sn", 0.1991, 0.692, 0.8238], ["O", 0.544, 0.4045, 0.903], ["O", 0.477, 0.4753, 0.9614], ["Ta", 0.3446, 0.3816, 0.8911], ["O", 0.7452, 0.2495, 0.8832], ["O", 0.8366, 0.4847, 0.9169], ["O", 0.6686, 0.4914, 0.6765], ["O", 0.1725, 0.9692, 0.68], ["O", 0.0157, 0.646, 0.6747], ["Sn", 0.8306, 0.4863, 0.6553], ["Sn", 0.0767, 0.8542, 0.789], ["O", 0.005, 0.0393, 0.9103], ["O", 0.863, 0.6576, 0.9628], ["Sn", 0.7722, 0.7659, 0.7702], ["O", 0.1635, 0.3427, 0.96], ["O", 0.6347, 0.116, 0.7277], ["O", 0.4955, 0.5134, 0.7327], ["O", 0.6023, 0.8717, 0.8487], ["Ta", 0.3235, 0.9612, 0.8723], ["O", 0.6424, 0.9411, 0.6866], ["O", 0.0046, 0.0022, 0.9616], ["Sn", 0.3246, 0.8459, 0.9407], ["O", 0.2825, 0.5776, 0.7432], ["O", 0.9951, 0.0043, 0.6357], ["Ta", 0.0409, 0.086, 0.8675], ["O", 0.6409, 0.313, 0.9606], ["O", 0.9512, 0.7858, 0.7562], ["O", 0.0603, 0.3928, 0.6627], ["O", 0.6636, 0.3439, 0.6314], ["O", 0.8969, 0.8615, 0.8635], ["O", 0.5241, 0.4971, 0.6323], ["Ta", 0.353, 0.4826, 0.7074], ["Sn", 0.7678, 0.8608, 0.8335], ["O", 0.1749, 0.6638, 0.9216], ["Ta", 0.9969, 0.76, 0.8681], ["Sn", 0.7075, 0.4021, 0.8825], ["Sn", 0.4402, 0.0547, 0.7402], ["O", 0.0259, 0.5144, 0.9618], ["O", 0.8522, 0.1594, 0.6326], ["Sn", 0.4342, 0.1182, 0.8129], ["O", 0.3798, 0.7261, 0.7977], ["O", 0.7025, 0.7878, 0.7335], ["Sn", 0.5439, 0.3982, 0.7565], ["O", 0.2142, 0.3211, 0.7244], ["O", 0.8374, 0.6662, 0.6328], ["O", 0.6401, 0.5676, 0.7842], ["O", 0.4779, 0.9624, 0.8881], ["O", 0.8684, 0.0682, 0.8535], ["O", 0.2809, 0.9694, 0.914], ["O", 0.1467, 0.9865, 0.8687], ["Ta", 0.1752, 0.346, 0.8092], ["O", 0.6188, 0.3915, 0.8449], ["O", 0.3725, 0.3725, 0.68], ["Ta", 0.6774, 0.9385, 0.7248], ["Sn", 0.5391, 0.9137, 0.81], ["O", 0.629, 0.7947, 0.6327], ["Sn", 0.4953, 0.3255, 0.6572], ["Ta", 0.8395, 0.0081, 0.9384], ["O", 0.2502, 0.5743, 0.6919], ["Sn", 0.7736, 0.32, 0.7196], ["O", 0.4734, 0.9653, 0.6333], ["O", 0.8433, 0.0649, 0.7433], ["O", 0.9828, 0.1499, 0.6921], ["O", 0.3234, 0.144, 0.9638], ["O", 0.7424, 0.0047, 0.9064], ["O", 0.1636, 0.8614, 0.6317], ["Sn", 0.6755, 0.0588, 0.8705], ["O", 0.9581, 0.3707, 0.7329], ["O", 0.8326, 0.7974, 0.6796], ["O", 0.1456, 0.4897, 0.825], ["O", 0.3537, 0.8958, 0.8323], ["Sn", 0.0194, 0.2342, 0.7335], ["O", 0.4904, 0.9862, 0.9596], ["O", 0.6837, 0.8709, 0.7947], ["O", 0.8514, 0.1516, 0.9601], ["Sn", 0.0003, 0.8417, 0.6583], ["O", 0.1541, 0.8361, 0.961], ["O", 0.9952, 0.524, 0.6292], ["O", 0.2826, 0.8662, 0.7351]]}, "structure_after_r2scan": {"lattice_angstrom": [[9.567, 5.524, 0.0], [-9.567, 5.524, 0.0], [0.0, 0.0, 47.238]], "sites_fractional": [["Ga", 0.9991, 0.5005, 0.5913], ["Ga", 0.1657, 0.8349, 0.5933], ["Ga", 0.9996, 0.001, 0.5961], ["Ga", 0.1689, 0.3293, 0.5937], ["Ga", 0.3291, 0.6648, 0.5939], ["Ga", 0.3331, 0.1641, 0.594], ["Ga", 0.5015, 0.5001, 0.5941], ["Ga", 0.6643, 0.8312, 0.5937], ["Ga", 0.4979, 0.9973, 0.5946], ["Ga", 0.6635, 0.332, 0.5932], ["Ga", 0.8333, 0.6655, 0.5926], ["Ga", 0.8335, 0.166, 0.5943], ["N", 0.167, 0.6692, 0.5796], ["N", 0.3344, 0.9995, 0.5801], ["N", 0.1665, 0.1615, 0.5801], ["N", 0.3336, 0.4999, 0.5811], ["N", 0.4975, 0.8309, 0.5806], ["N", 0.4971, 0.3319, 0.5801], ["N", 0.6669, 0.6666, 0.5801], ["N", 0.832, 0.9981, 0.581], ["N", 0.6656, 0.1646, 0.5813], ["N", 0.8299, 0.4979, 0.5793], ["N", 0.9983, 0.8344, 0.5806], ["N", 0.0018, 0.3329, 0.5805], ["Ga", 0.1674, 0.6678, 0.5386], ["Ga", 0.3338, 0.0003, 0.5391], ["Ga", 0.1666, 0.1652, 0.5392], ["Ga", 0.3334, 0.5, 0.5394], ["Ga", 0.4997, 0.8332, 0.5393], ["Ga", 0.4993, 0.333, 0.539], ["Ga", 0.6666, 0.6667, 0.539], ["Ga", 0.8336, 0.9996, 0.5395], ["Ga", 0.6665, 0.1661, 0.5395], ["Ga", 0.8325, 0.4998, 0.5384], ["Ga", 0.9999, 0.8343, 0.5393], ["Ga", 0.0004, 0.3329, 0.5391], ["N", 0.0, 0.5, 0.5254], ["N", 0.1667, 0.8333, 0.5254], ["N", 0.0, 0.0, 0.5254], ["N", 0.1667, 0.3333, 0.5254], ["N", 0.3333, 0.6667, 0.5254], ["N", 0.3333, 0.1667, 0.5254], ["N", 0.5, 0.5, 0.5254], ["N", 0.6667, 0.8333, 0.5254], ["N", 0.5, 0.0, 0.5254], ["N", 0.6667, 0.3333, 0.5254], ["N", 0.8333, 0.6667, 0.5254], ["N", 0.8333, 0.1667, 0.5254], ["Ga", 0.0, 0.5, 0.484], ["Ga", 0.1667, 0.8333, 0.484], ["Ga", 0.0, 0.0, 0.484], ["Ga", 0.1667, 0.3333, 0.484], ["Ga", 0.3333, 0.6667, 0.484], ["Ga", 0.3333, 0.1667, 0.484], ["Ga", 0.5, 0.5, 0.484], ["Ga", 0.6667, 0.8333, 0.484], ["Ga", 0.5, 0.0, 0.484], ["Ga", 0.6667, 0.3333, 0.484], ["Ga", 0.8333, 0.6667, 0.484], ["Ga", 0.8333, 0.1667, 0.484], ["N", 0.1667, 0.6667, 0.4704], ["N", 0.3333, 1.0, 0.4704], ["N", 0.1667, 0.1667, 0.4704], ["N", 0.3333, 0.5, 0.4704], ["N", 0.5, 0.8333, 0.4704], ["N", 0.5, 0.3333, 0.4704], ["N", 0.6667, 0.6667, 0.4704], ["N", 0.8333, 1.0, 0.4704], ["N", 0.6667, 0.1667, 0.4704], ["N", 0.8333, 0.5, 0.4704], ["N", 0.0, 0.8333, 0.4704], ["N", 1.0, 0.3333, 0.4704], ["Ga", 0.1667, 0.6667, 0.429], ["Ga", 0.3333, 1.0, 0.429], ["Ga", 0.1667, 0.1667, 0.429], ["Ga", 0.3333, 0.5, 0.429], ["Ga", 0.5, 0.8333, 0.429], ["Ga", 0.5, 0.3333, 0.429], ["Ga", 0.6667, 0.6667, 0.429], ["Ga", 0.8333, 1.0, 0.429], ["Ga", 0.6667, 0.1667, 0.429], ["Ga", 0.8333, 0.5, 0.429], ["Ga", 0.0, 0.8333, 0.429], ["Ga", 1.0, 0.3333, 0.429], ["N", 0.0, 0.5, 0.4155], ["N", 0.1667, 0.8333, 0.4155], ["N", 0.0, 0.0, 0.4155], ["N", 0.1667, 0.3333, 0.4155], ["N", 0.3333, 0.6667, 0.4155], ["N", 0.3333, 0.1667, 0.4155], ["N", 0.5, 0.5, 0.4155], ["N", 0.6667, 0.8333, 0.4155], ["N", 0.5, 0.0, 0.4155], ["N", 0.6667, 0.3333, 0.4155], ["N", 0.8333, 0.6667, 0.4155], ["N", 0.8333, 0.1667, 0.4155], ["Ga", 0.0, 0.5, 0.374], ["Ga", 0.1667, 0.8333, 0.374], ["Ga", 0.0, 0.0, 0.374], ["Ga", 0.1667, 0.3333, 0.374], ["Ga", 0.3333, 0.6667, 0.374], ["Ga", 0.3333, 0.1667, 0.374], ["Ga", 0.5, 0.5, 0.374], ["Ga", 0.6667, 0.8333, 0.374], ["Ga", 0.5, 0.0, 0.374], ["Ga", 0.6667, 0.3333, 0.374], ["Ga", 0.8333, 0.6667, 0.374], ["Ga", 0.8333, 0.1667, 0.374], ["N", 0.1667, 0.6667, 0.3605], ["N", 0.3333, 1.0, 0.3605], ["N", 0.1667, 0.1667, 0.3605], ["N", 0.3333, 0.5, 0.3605], ["N", 0.5, 0.8333, 0.3605], ["N", 0.5, 0.3333, 0.3605], ["N", 0.6667, 0.6667, 0.3605], ["N", 0.8333, 1.0, 0.3605], ["N", 0.6667, 0.1667, 0.3605], ["N", 0.8333, 0.5, 0.3605], ["N", 0.0, 0.8333, 0.3605], ["N", 1.0, 0.3333, 0.3605], ["H", 0.3333, 1.0, 0.3389], ["H", 0.1667, 0.1667, 0.3389], ["H", 0.3333, 0.5, 0.3389], ["H", 0.5, 0.8333, 0.3389], ["H", 0.6667, 0.6667, 0.3389], ["H", 0.6667, 0.1667, 0.3389], ["H", 0.8333, 0.5, 0.3389], ["H", 0.0, 0.8333, 0.3389], ["H", 1.0, 0.3333, 0.3389], ["Ga", 0.0007, 0.5006, 0.0007], ["Ga", 0.1642, 0.8346, 0.0011], ["Ga", 0.0014, 0.0017, 0.001], ["Ga", 0.1679, 0.337, 0.9989], ["Ga", 0.3386, 0.6733, 0.0023], ["Ga", 0.3318, 0.1644, 0.0027], ["Ga", 0.4983, 0.4993, 0.9996], ["Ga", 0.672, 0.8363, 0.9983], ["Ga", 0.5012, 0.0011, 0.9985], ["Ga", 0.6641, 0.3317, 0.9989], ["Ga", 0.8339, 0.6665, 0.0008], ["Ga", 0.8359, 0.1681, 0.9995], ["N", 0.1674, 0.6692, 0.0141], ["N", 0.3338, 0.9978, 0.0142], ["N", 0.1664, 0.1703, 0.0137], ["N", 0.3337, 0.503, 0.0137], ["N", 0.5077, 0.8382, 0.0133], ["N", 0.4994, 0.333, 0.0142], ["N", 0.667, 0.6677, 0.0126], ["N", 0.8354, 0.0018, 0.0137], ["N", 0.6681, 0.1666, 0.0125], ["N", 0.8323, 0.4978, 0.0134], ["N", 0.9994, 0.835, 0.0143], ["N", 0.0005, 0.3345, 0.0134], ["Ga", 0.1665, 0.667, 0.0552], ["Ga", 0.3339, 0.9993, 0.0552], ["Ga", 0.1664, 0.1677, 0.055], ["Ga", 0.3333, 0.4998, 0.0548], ["Ga", 0.5021, 0.8349, 0.0547], ["Ga", 0.5006, 0.3338, 0.055], ["Ga", 0.6664, 0.6671, 0.0543], ["Ga", 0.8332, 0.0001, 0.0548], ["Ga", 0.6668, 0.1666, 0.0542], ["Ga", 0.8328, 0.4991, 0.0547], ["Ga", 0.0, 0.8337, 0.0553], ["Ga", 0.0001, 0.3332, 0.0547], ["N", 0.0, 0.5, 0.0685], ["N", 0.1667, 0.8333, 0.0685], ["N", 0.0, 0.0, 0.0685], ["N", 0.1667, 0.3333, 0.0685], ["N", 0.3333, 0.6667, 0.0685], ["N", 0.3333, 0.1667, 0.0685], ["N", 0.5, 0.5, 0.0685], ["N", 0.6667, 0.8333, 0.0685], ["N", 0.5, 0.0, 0.0685], ["N", 0.6667, 0.3333, 0.0685], ["N", 0.8333, 0.6667, 0.0685], ["N", 0.8333, 0.1667, 0.0685], ["Ga", 0.0, 0.5, 0.11], ["Ga", 0.1667, 0.8333, 0.11], ["Ga", 0.0, 0.0, 0.11], ["Ga", 0.1667, 0.3333, 0.11], ["Ga", 0.3333, 0.6667, 0.11], ["Ga", 0.3333, 0.1667, 0.11], ["Ga", 0.5, 0.5, 0.11], ["Ga", 0.6667, 0.8333, 0.11], ["Ga", 0.5, 0.0, 0.11], ["Ga", 0.6667, 0.3333, 0.11], ["Ga", 0.8333, 0.6667, 0.11], ["Ga", 0.8333, 0.1667, 0.11], ["N", 0.1667, 0.6667, 0.1235], ["N", 0.3333, 1.0, 0.1235], ["N", 0.1667, 0.1667, 0.1235], ["N", 0.3333, 0.5, 0.1235], ["N", 0.5, 0.8333, 0.1235], ["N", 0.5, 0.3333, 0.1235], ["N", 0.6667, 0.6667, 0.1235], ["N", 0.8333, 1.0, 0.1235], ["N", 0.6667, 0.1667, 0.1235], ["N", 0.8333, 0.5, 0.1235], ["N", 0.0, 0.8333, 0.1235], ["N", 1.0, 0.3333, 0.1235], ["Ga", 0.1667, 0.6667, 0.1649], ["Ga", 0.3333, 1.0, 0.1649], ["Ga", 0.1667, 0.1667, 0.1649], ["Ga", 0.3333, 0.5, 0.1649], ["Ga", 0.5, 0.8333, 0.1649], ["Ga", 0.5, 0.3333, 0.1649], ["Ga", 0.6667, 0.6667, 0.1649], ["Ga", 0.8333, 1.0, 0.1649], ["Ga", 0.6667, 0.1667, 0.1649], ["Ga", 0.8333, 0.5, 0.1649], ["Ga", 0.0, 0.8333, 0.1649], ["Ga", 1.0, 0.3333, 0.1649], ["N", 0.0, 0.5, 0.1785], ["N", 0.1667, 0.8333, 0.1785], ["N", 0.0, 0.0, 0.1785], ["N", 0.1667, 0.3333, 0.1785], ["N", 0.3333, 0.6667, 0.1785], ["N", 0.3333, 0.1667, 0.1785], ["N", 0.5, 0.5, 0.1785], ["N", 0.6667, 0.8333, 0.1785], ["N", 0.5, 0.0, 0.1785], ["N", 0.6667, 0.3333, 0.1785], ["N", 0.8333, 0.6667, 0.1785], ["N", 0.8333, 0.1667, 0.1785], ["Ga", 0.0, 0.5, 0.2199], ["Ga", 0.1667, 0.8333, 0.2199], ["Ga", 0.0, 0.0, 0.2199], ["Ga", 0.1667, 0.3333, 0.2199], ["Ga", 0.3333, 0.6667, 0.2199], ["Ga", 0.3333, 0.1667, 0.2199], ["Ga", 0.5, 0.5, 0.2199], ["Ga", 0.6667, 0.8333, 0.2199], ["Ga", 0.5, 0.0, 0.2199], ["Ga", 0.6667, 0.3333, 0.2199], ["Ga", 0.8333, 0.6667, 0.2199], ["Ga", 0.8333, 0.1667, 0.2199], ["N", 0.1667, 0.6667, 0.2335], ["N", 0.3333, 1.0, 0.2335], ["N", 0.1667, 0.1667, 0.2335], ["N", 0.3333, 0.5, 0.2335], ["N", 0.5, 0.8333, 0.2335], ["N", 0.5, 0.3333, 0.2335], ["N", 0.6667, 0.6667, 0.2335], ["N", 0.8333, 1.0, 0.2335], ["N", 0.6667, 0.1667, 0.2335], ["N", 0.8333, 0.5, 0.2335], ["N", 0.0, 0.8333, 0.2335], ["N", 1.0, 0.3333, 0.2335], ["H", 0.3333, 1.0, 0.2551], ["H", 0.1667, 0.1667, 0.2551], ["H", 0.3333, 0.5, 0.2551], ["H", 0.5, 0.8333, 0.2551], ["H", 0.6667, 0.6667, 0.2551], ["H", 0.6667, 0.1667, 0.2551], ["H", 0.8333, 0.5, 0.2551], ["H", 0.0, 0.8333, 0.2551], ["H", 1.0, 0.3333, 0.2551], ["Sn", 0.2044, 0.5232, 0.9418], ["Ta", 0.3338, 0.7718, 0.7564], ["O", 0.6234, 0.1278, 0.8276], ["O", 0.8011, 0.341, 0.6806], ["Sn", 0.4882, 0.3267, 0.9436], ["Ta", 0.1541, 0.6011, 0.6618], ["O", 0.3129, 0.2373, 0.9163], ["O", 0.5055, 0.6698, 0.6806], ["O", 0.4089, 0.4525, 0.8543], ["Ta", 0.0107, 0.2124, 0.6542], ["O", 0.1743, 0.7531, 0.7805], ["Ta", 0.9742, 0.6399, 0.937], ["O", 0.3706, 0.4518, 0.8005], ["O", 0.2462, 0.0636, 0.7964], ["O", 0.3655, 0.1608, 0.6331], ["O", 0.5233, 0.336, 0.7962], ["O", 0.4283, 0.2434, 0.7397], ["O", 0.3429, 0.6932, 0.9628], ["Ta", 0.5488, 0.4986, 0.8234], ["O", 0.1897, 0.7796, 0.8678], ["Sn", 0.6626, 0.6654, 0.6594], ["O", 0.1587, 0.2869, 0.8836], ["O", 0.7138, 0.8631, 0.9596], ["O", 0.657, 0.6767, 0.8366], ["O", 0.4121, 0.1565, 0.8534], ["O", 0.7401, 0.456, 0.7449], ["O", 0.336, 0.5313, 0.9107], ["O", 0.3071, 0.6633, 0.6336], ["O", 0.8725, 0.5953, 0.865], ["Sn", 0.1653, 0.0476, 0.9347], ["O", 0.0871, 0.2991, 0.7777], ["O", 0.0539, 0.767, 0.8254], ["O", 0.3223, 0.8273, 0.6745], ["O", 0.5309, 0.886, 0.7472], ["Sn", 0.4943, 0.8251, 0.6583], ["O", 0.4597, 0.1502, 0.6827], ["O", 0.9136, 0.8926, 0.8041], ["O", 0.0069, 0.7832, 0.9087], ["O", 0.1316, 0.2099, 0.8328], ["Ta", 0.3273, 0.9961, 0.6606], ["O", 0.4819, 0.0446, 0.7791], ["O", 0.1711, 0.2898, 0.6312], ["Sn", 0.2118, 0.7191, 0.822], ["O", 0.5498, 0.416, 0.9029], ["O", 0.4822, 0.4819, 0.9614], ["Ta", 0.3518, 0.3964, 0.8914], ["O", 0.7545, 0.2688, 0.8817], ["O", 0.84, 0.4973, 0.9164], ["O", 0.6714, 0.498, 0.6769], ["O", 0.1713, 0.9732, 0.6801], ["O", 0.0163, 0.6563, 0.6745], ["Sn", 0.8337, 0.4943, 0.6551], ["Sn", 0.0851, 0.8799, 0.7889], ["O", 0.0095, 0.0537, 0.9102], ["O", 0.8654, 0.6648, 0.9628], ["Sn", 0.782, 0.7933, 0.7699], ["O", 0.1662, 0.3507, 0.96], ["O", 0.6564, 0.1453, 0.7281], ["O", 0.5097, 0.5391, 0.7322], ["O", 0.6079, 0.8946, 0.8474], ["Ta", 0.332, 0.9834, 0.8718], ["O", 0.6389, 0.9543, 0.6866], ["O", 0.0061, 0.007, 0.9613], ["Sn", 0.3248, 0.8528, 0.9404], ["O", 0.3038, 0.6129, 0.7413], ["O", 0.9951, 0.0071, 0.6357], ["Ta", 0.048, 0.1039, 0.8676], ["O", 0.6428, 0.3176, 0.9605], ["O", 0.9609, 0.8123, 0.7561], ["O", 0.0589, 0.4023, 0.6607], ["O", 0.6661, 0.3478, 0.6321], ["O", 0.9066, 0.8796, 0.8626], ["O", 0.5245, 0.5, 0.6327], ["Ta", 0.3617, 0.497, 0.7073], ["Sn", 0.7747, 0.8823, 0.8334], ["O", 0.1764, 0.671, 0.921], ["Ta", 0.0057, 0.7769, 0.8677], ["Sn", 0.7155, 0.4206, 0.8818], ["Sn", 0.4585, 0.0887, 0.7363], ["O", 0.0265, 0.521, 0.9613], ["O", 0.8518, 0.1636, 0.6329], ["Sn", 0.4422, 0.1417, 0.8117], ["O", 0.3918, 0.7545, 0.7967], ["O", 0.7166, 0.8137, 0.7326], ["Sn", 0.5585, 0.4271, 0.7568], ["O", 0.2273, 0.3409, 0.7268], ["O", 0.8365, 0.6711, 0.6328], ["O", 0.6517, 0.5956, 0.7845], ["O", 0.4864, 0.9852, 0.8877], ["O", 0.8736, 0.085, 0.8538], ["O", 0.2842, 0.9798, 0.9141], ["O", 0.1549, 0.0057, 0.8689], ["Ta", 0.1847, 0.3709, 0.8098], ["O", 0.6276, 0.4147, 0.8446], ["O", 0.3778, 0.3795, 0.6811], ["Ta", 0.6924, 0.965, 0.7243], ["Sn", 0.5511, 0.9429, 0.8081], ["O", 0.632, 0.8018, 0.6327], ["Sn", 0.4985, 0.3305, 0.6581], ["Ta", 0.841, 0.0155, 0.9384], ["O", 0.2467, 0.572, 0.6908], ["Sn", 0.7944, 0.3513, 0.721], ["O", 0.4742, 0.9709, 0.6336], ["O", 0.858, 0.0864, 0.7445], ["O", 0.9874, 0.1681, 0.693], ["O", 0.3239, 0.1518, 0.9636], ["O", 0.746, 0.0177, 0.9063], ["O", 0.1655, 0.8675, 0.6318], ["Sn", 0.6824, 0.0763, 0.8703], ["O", 0.9783, 0.3994, 0.7336], ["O", 0.8318, 0.8034, 0.6798], ["O", 0.1588, 0.5186, 0.8246], ["O", 0.3619, 0.921, 0.8316], ["Sn", 0.0311, 0.256, 0.7341], ["O", 0.4892, 0.9916, 0.9598], ["O", 0.6956, 0.8974, 0.7943], ["O", 0.8542, 0.1577, 0.9604], ["Sn", 0.9993, 0.8471, 0.6581], ["O", 0.1551, 0.8391, 0.9611], ["O", 0.9986, 0.5385, 0.6288], ["O", 0.3065, 0.8975, 0.7316]]}, "definitions": "The barrier for holes is the channel's valence edge less the insulator's, and that for electrons is the insulator's conduction edge less the channel's. By our own rule, the glass's valence edge passes over one filled level for every 20 anions, which in oxides usually puts it 0.2 to 0.7 eV under the highest, and with nitrogen can put it further. Its conduction edge passes over up to as many empty levels that are spread over fewer than ten atoms.", "run_times": ["r²SCAN and HSE06 on the channel's crystal (4 atoms): 11 s on 16 vCPUs (Intel Xeon).", "melt, quench and vibrations of the glass with PET-MAD, 6 runs (112 atoms): 1,865 to 2,452 s each on 4 vCPUs (AMD EPYC).", "r²SCAN relaxation of the glass in the DFT code, 6 runs (112 atoms): 153 to 952 s each on 16 vCPUs (AMD EPYC, Intel Xeon).", "levels of the glass in the DFT code, once with HSE06 and twice with dielectric-dependent PBE0, 6 runs (112 atoms): 381 to 1,181 s each on 16 vCPUs (AMD EPYC, Intel Xeon).", "melt and quench of the insulator on the channel with PET-MAD, 10 runs (289 atoms): 786 to 1,802 s each on 16 vCPUs (AMD EPYC, Intel Xeon).", "r²SCAN relaxation of the stack in the DFT code, 10 runs (379 atoms): 416 to 886 s each on 16 vCPUs (AMD EPYC, Intel Xeon)."]}